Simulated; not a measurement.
{"formula": "AlN", "space_group": "P6_3mc", "property": "a dopant's or impurity's charge states, levels and formation energy", "of": {"defect": "Hf on Al's site"}, "series": ["Guests on Al's site in AlN (P6_3mc)", "Hf on Al's site in different crystals"], "results": {"r²SCAN": {"method": {"name": "r²SCAN supercell at one k-point, searched from several starting structures in PBEsol, corrected for its size, and set against HSE06's band edges, with the energies of the states that are stable or nearly so from a larger supercell of 156 atoms", "program": "VASP 6.6.1 for the supercells and the alignment of the band edges, and our DFT code for the host's permittivities, gap in HSE06 and competing phases, with our own scripts for the search, the relaxations and the size correction", "known_error": "As it's run here, against 33 measured levels of 4d and 5d metals on a site (21 in Si or Ge), this method was 0.18 eV off on average, or 14% of the gap (35% at worst), and mostly too high, where guessing mid-gap is 26% off. Any that it didn't find in the gap (5) count as at its edge. That passed our mark. As it's run here, 16 levels of single donors were 0.12 eV from measured ones on average, or 39% of their mean depth. It gave no value for 4 more, which may be the harder ones. The tests of the method as it's run here weren't blind: the calculation, and our rules for which values count, were refined after results on those cases had been seen, though nothing was fitted to them. With earlier builds and no larger supercell, a blind test missed our pass mark on 20 donors, whose depths were 0.15 eV from measured ones on average (75% of the mean depth). Formation energies were checked only for 8 interstitial 3d metals in Si, and were 0.43 eV (16%) from measured ones on average, and mostly too low.", "formation_energies": "They are VASP's, all raised by 0.10 eV, which is our DFT code's difference from it on single points at a charge of +1, each with its own elements. That is because VASP's PAW files here are lighter."}, "values": {"host_band_gap_in_HSE06_eV": 5.6, "stable_charges": [1, 0], "further_charges_may_be_stable": true, "transition_levels": [{"charges": "+1/0", "above_valence_band_eV": null, "below_conduction_band_eV": null}], "formation_energy_with_fermi_level_at_valence_band_top_eV": {"+1": -1.64, "0": null, "-1": 9.07, "-2": 14.73}, "formation_energy_with_fermi_level_in_mid_gap_eV": 1.15, "growth_for_these_energies": {"favours_the_defect": "most", "chemical_potentials_from_elements_at_0_K_eV": {"Hf": -2.24, "Al": -1.66}, "in_equilibrium_with": ["solid HfN from OQMD"]}, "unpaired_electrons": {"+1": 0, "0": 1}}, "bader_charges": {"method": "Bader's partition of r²SCAN's density in our DFT code, on VASP's structures and spins, in units of e. They are usually much smaller than formal charges.", "by_the_cell's_charge": {"+1": {"guest": 2.34, "atom_that_it_replaces": 2.5, "nearest_neighbours": [{"element": "N", "count": 4, "mean_charge": -2.27, "in_the_perfect_crystal": -2.5}]}}}, "second_code": {"method": "Our DFT code repeated the stable states in r²SCAN as single points on VASP's structures and spins, with its own PAW files and its own energies of the elements. It then searched each for a lower electronic state, with the spin free and the atoms held. The structures, the band edges, any change in a larger supercell and any hydrogen-like estimate are taken from the first calculation, so those aren't checked. For a localised carrier only the closed shell at its structure was repeated, since its energy is taken from that.", "formation_energy_from_the_elements_in_mid_gap": {"VASP_eV": 0.48, "dft_eV": 0.58, "difference_as_percent": 21.8}, "search_by_charge": {"+1": "It found no state more than 0.05 eV lower."}}}, "HSE06": {"method": {"name": "HSE06 supercell at one k-point, with the atoms relaxed from where r²SCAN left them after a search in PBEsol, and corrected for its size, with r²SCAN's changes of energy in a larger supercell of 156 atoms", "program": "Our DFT code, after the semilocal runs in VASP 6.6.1, with our own scripts for the search, the relaxations and the size correction", "known_error": "As it's run here, against 33 measured levels of 4d and 5d metals on a site (21 in Si or Ge), this method was 0.12 eV off on average, or 10% of the gap (32% at worst), and mostly too high, where guessing mid-gap is 26% off. Any that it didn't find in the gap (6) count as at its edge. That passed our mark. As it's run here, 19 levels of single donors were 0.10 eV from measured ones on average, or 32% of their mean depth. It gave no value for 1 more, which may be the harder ones. The tests of the method as it's run here weren't blind: the calculation, and our rules for which values count, were refined after results on those cases had been seen, though nothing was fitted to them. With an earlier build of VASP, no larger supercell and the atoms held, a blind test missed our pass mark on 20 donors, whose depths were 0.13 eV from measured ones on average (59% of the mean depth)."}, "values": {"host_band_gap_eV": 5.6, "stable_charges": [1, 0, -1], "further_charges_may_be_stable": true, "transition_levels": [{"charges": "+1/0", "above_valence_band_eV": 4.94, "below_conduction_band_eV": 0.66}, {"charges": "0/-1", "above_valence_band_eV": 5.56, "below_conduction_band_eV": 0.04}], "capture_of_a_carrier": {"charge_before": 0, "captures": "hole", "zero_phonon_line_eV": 4.94, "relaxation_energy_eV": 0.98, "mean_phonon_energy_meV": 75, "huang_rhys_factor": 13.2, "classical_barrier_to_nonradiative_capture_eV": 3.98, "emission_peak_if_radiative_eV": 3.96, "emission_width_at_300_K_eV": 0.67}}}, "DD-RSH-CAM": {"method": {"name": "DD-RSH-CAM supercell at one k-point, with the atoms relaxed from where r²SCAN left them after a search in PBEsol, and corrected for its size, with r²SCAN's changes of energy in a larger supercell of 156 atoms", "program": "Our DFT code, after the semilocal runs in VASP 6.6.1, with our own scripts for the search, the relaxations and the size correction", "known_error": "As it's run here, against 31 measured levels of 4d and 5d metals on a site (21 in Si or Ge), this method was 0.17 eV off on average, or 13% of the gap (32% at worst), and mostly too high, where guessing mid-gap is 25% off. Any that it didn't find in the gap (6) count as at its edge. That passed our mark. It gave no value for 2 more. As it's run here, 20 levels of single donors were 0.15 eV from measured ones on average, or 50% of their mean depth, and mostly too deep. The tests of the method as it's run here weren't blind: the calculation, and our rules for which values count, were refined after results on those cases had been seen, though nothing was fitted to them. With an earlier build of VASP, no larger supercell and the atoms held, a blind test missed our pass mark on 17 donors, whose depths were 0.19 eV from measured ones on average (79% of the mean depth)."}, "values": {"host_band_gap_eV": 6.4, "stable_charges": [1, 0, -1, -2], "further_charges_may_be_stable": true, "transition_levels": [{"charges": "+1/0", "above_valence_band_eV": 5.57, "below_conduction_band_eV": 0.83}, {"charges": "0/-1", "above_valence_band_eV": 6.21, "below_conduction_band_eV": 0.18}, {"charges": "-1/-2", "above_valence_band_eV": 6.3, "below_conduction_band_eV": 0.1}], "capture_of_a_carrier": {"charge_before": 0, "captures": "hole", "zero_phonon_line_eV": 5.57, "relaxation_energy_eV": 1.03, "mean_phonon_energy_meV": 76, "huang_rhys_factor": 13.5, "classical_barrier_to_nonradiative_capture_eV": 5.04, "emission_peak_if_radiative_eV": 4.54, "emission_width_at_300_K_eV": 0.69}}}}, "agreement": "The functionals r²SCAN, HSE06 and DD-RSH-CAM agree that this defect can turn positive (a donor level), but not on whether it can also turn negative (an acceptor level): in r²SCAN it is stable at a charge of +1 and 0; in HSE06 at +1, 0 and −1; in DD-RSH-CAM at +1, 0, −1 and −2. A level counts here however deep it is, and needn't dope the crystal. Further charges may be stable in each. Of the levels that can be compared, (0/−1) differs most: HSE06 and DD-RSH-CAM put it 99% and 97% of the way up their gaps, and differ by 2% of the gap. Levels that aren't settled in r²SCAN are left out of this comparison, and may differ more. These results aren't independent: the hybrids start from r²SCAN's structures and spins, or from each other's, and try no other charge, and r²SCAN takes HSE06's band edges.", "formation_energy_from_the_elements_in_mid_gap": {"about": "The guest comes from its element at 0 K, and any atom that it replaces returns to its own, so no compound limits their chemical potentials. The Fermi level is in the middle of HSE06's gap, and each method has its own lowest charge there. The elements have r²SCAN's structures and magnetic orders in each method, but for weak moments and moves worth under 0.05 eV, and any change that r²SCAN found in a larger supercell is added in each. Unless it's noted otherwise, the r²SCAN and rev-vdW-DF2 values are VASP's, shifted by our DFT code's difference from it on single points in r²SCAN. The HSE06 value comes from the same code and supercells as its levels, with no dispersion forces. The rev-vdW-DF2 value comes from single points in VASP on r²SCAN's structures and spins, at each charge within 0.5 eV of the lowest in r²SCAN. HSE06's and rev-vdW-DF2's formation energies haven't been checked against measurements. HSE06's value rests on elemental Hf, and a hybrid is poorly suited to a metal with partly filled d bands.", "r²SCAN": {"program": "VASP, shifted towards our DFT code", "charge": 1, "energy_eV": 0.58}, "HSE06": {"program": "our DFT code", "charge": 1, "energy_eV": 0.67, "by_charge_with_fermi_level_at_valence_band_top_eV": {"+1": -2.13, "0": 2.81, "−1": 8.37}}, "rev-vdW-DF2": {"program": "VASP, shifted towards our DFT code", "charge": 1, "energy_eV": 0.85}, "agreement": {"on_the_sign": "they agree", "spread_eV": 0.27, "spread_as_percent_of_the_mean_size": 39}}, "explaining_quantities": {"about": "These are for the first supercell, and the charges that came out stable, except those whose energy is only an estimate. Each functional relaxes from the last one's structure, and stops once it's predicted to gain under 8 meV more (16 in r²SCAN, after its first step), so distances may be a few hundredths of an Å off its own minimum, or still the last one's. One k-point can split bonds that should be equal, by as much as 6% for a soft centre in a narrow gap, and so a splitting of that size doesn't show a real distortion. A guest's move off its site may be false too. Orbitals are Kohn–Sham ones at the supercell's one k-point, which misses the band edges, and count from that functional's own valence-band top with no correction for the cell's charge, so they aren't transition levels. The nearest atoms needn't all be bonded.", "host_band_edges_on_r²SCAN's_structure_with_the_mean_potentials_aligned": {"r²SCAN": {"valence_band_top_eV": 0.0, "conduction_band_bottom_eV": 4.91}, "HSE06": {"valence_band_top_eV": -0.65, "conduction_band_bottom_eV": 4.95}}, "host_static_permittivity_in_r²SCAN_principal_values": [7.8, 7.8, 9.2], "r²SCAN": {"moments_and_shares": "within VASP's atomic spheres", "nearest_atoms_of_the_replaced_atom_Å": {"N": [1.89, 1.89, 1.89, 1.9]}, "by_charge": {"+1": {"no_atom_moved_in_this_functional": true, "nearest_atoms_Å": {"N": [2.01, 2.01, 2.02, 2.04]}, "guest_off_its_site_Å": 0.06, "largest_move_of_a_host_atom_Å": 0.15, "the_cell's_moment_μB": 0, "highest_filled_orbital": {"eV": -0.24, "percent_on_the_guest": 1}, "lowest_empty_orbital": {"eV": 5.0, "percent_on_the_guest": 76}}, "0": {"is_settled": false, "nearest_atoms_Å": {"N": [2.03, 2.05, 2.11, 2.19]}, "guest_off_its_site_Å": 0.21, "largest_move_of_a_host_atom_Å": 0.24, "percent_of_the_trapped_carrier_on_the_guest": 78}}}, "HSE06": {"moments_and_shares": "Hirshfeld's and Voronoi's, in our DFT code", "nearest_atoms_of_the_replaced_atom_Å": {"N": [1.89, 1.89, 1.89, 1.9]}, "by_charge": {"+1": {"nearest_atoms_Å": {"N": [2.02, 2.03, 2.03, 2.05]}, "guest_off_its_site_Å": 0.07, "largest_move_of_a_host_atom_Å": 0.16, "the_cell's_moment_μB": 0, "highest_filled_orbital": {"eV": -0.25, "percent_on_the_guest": 0}, "lowest_empty_orbital": {"eV": 5.79, "percent_on_the_guest": 38}}, "0": {"nearest_atoms_Å": {"N": [2.03, 2.03, 2.12, 2.12]}, "guest_off_its_site_Å": 0.16, "largest_move_of_a_host_atom_Å": 0.23, "the_cell's_moment_μB": 1, "moment_on_the_guest_μB": 0.36, "highest_filled_orbital": {"eV": 4.32, "percent_on_the_guest": 30}, "lowest_empty_orbital": {"eV": 5.92, "percent_on_the_guest": 35}}, "-1": {"nearest_atoms_Å": {"N": [2.11, 2.11, 2.11, 2.29]}, "guest_off_its_site_Å": 0.37, "largest_move_of_a_host_atom_Å": 0.31, "the_cell's_moment_μB": 2, "moment_on_the_guest_μB": 0.9, "highest_filled_orbital": {"eV": 4.6, "percent_on_the_guest": 40}, "lowest_empty_orbital": {"eV": 6.16, "percent_on_the_guest": 10}}}}, "DD-RSH-CAM": {"moments_and_shares": "Hirshfeld's and Voronoi's, in our DFT code", "nearest_atoms_of_the_replaced_atom_Å": {"N": [1.89, 1.89, 1.89, 1.9]}, "by_charge": {"+1": {"nearest_atoms_Å": {"N": [2.03, 2.03, 2.03, 2.06]}, "guest_off_its_site_Å": 0.07, "largest_move_of_a_host_atom_Å": 0.16, "the_cell's_moment_μB": 0, "highest_filled_orbital": {"eV": -0.26, "percent_on_the_guest": 0}, "lowest_empty_orbital": {"eV": 6.83, "percent_on_the_guest": 36}}, "0": {"nearest_atoms_Å": {"N": [2.03, 2.03, 2.12, 2.13]}, "guest_off_its_site_Å": 0.16, "largest_move_of_a_host_atom_Å": 0.23, "the_cell's_moment_μB": 1, "moment_on_the_guest_μB": 0.36, "highest_filled_orbital": {"eV": 4.53, "percent_on_the_guest": 30}, "lowest_empty_orbital": {"eV": 6.94, "percent_on_the_guest": 33}}, "-1": {"nearest_atoms_Å": {"N": [2.11, 2.11, 2.12, 2.3]}, "guest_off_its_site_Å": 0.37, "largest_move_of_a_host_atom_Å": 0.32, "the_cell's_moment_μB": 2, "moment_on_the_guest_μB": 0.93, "highest_filled_orbital": {"eV": 4.83, "percent_on_the_guest": 41}, "lowest_empty_orbital": {"eV": 7.09, "percent_on_the_guest": 7}}, "-2": {"nearest_atoms_Å": {"N": [2.07, 2.15, 2.23, 2.23]}, "guest_off_its_site_Å": 0.26, "largest_move_of_a_host_atom_Å": 0.41, "the_cell's_moment_μB": 3, "moment_on_the_guest_μB": 1.08, "highest_filled_orbital": {"eV": 4.59, "percent_on_the_guest": 42}, "lowest_empty_orbital": {"eV": 7.17, "percent_on_the_guest": 13}}}}}, "structure": {"host": {"relaxed_in": "r²SCAN", "relaxed_by": "our DFT code", "cell": {"a": 3.107, "c": 4.979}, "sites": [["Al", "2b", "1/3", "2/3", 0], ["N", "2b", "1/3", "2/3", 0.3816]], "starting_structure": "a measured one from the Crystallography Open Database"}, "defect_in_r²SCAN": {"supercell_vectors_Å": [[7.768, 2.691, -4.979], [-1.554, 8.072, -4.979], [7.768, 2.691, 4.979]], "the_16_nearest_atoms_from_the_guest_by_charge_Å": {"+1": [["N", -1.67, -0.96, -0.57], ["N", 0.0, 1.93, -0.57], ["N", 1.68, -0.97, -0.57], ["N", 0.0, 0.0, 2.04], ["N", 0.0, 0.0, -2.94], ["Al", -1.6, -0.92, -2.48], ["Al", 1.6, -0.92, -2.48], ["Al", 0.0, 1.85, -2.48], ["Al", -1.58, -2.74, 0.07], ["Al", 1.58, 2.74, 0.07], ["Al", -3.17, 0.0, 0.07], ["Al", -1.58, 2.75, 0.07], ["Al", 1.59, -2.74, 0.07], ["Al", 3.17, 0.0, 0.07], ["Al", -1.58, -0.91, 2.6], ["Al", 0.0, 1.83, 2.6]], "0, not settled": [["N", -0.08, 1.98, -0.46], ["N", 1.68, -1.08, -0.46], ["N", -1.78, -1.05, -0.44], ["N", -0.05, -0.03, 2.19], ["N", -0.06, -0.04, -2.79], ["Al", -0.06, 1.82, -2.34], ["Al", 1.56, -0.98, -2.34], ["Al", -1.66, -0.97, -2.31], ["Al", 1.51, 2.69, 0.22], ["Al", 3.1, -0.06, 0.22], ["Al", -1.65, 2.71, 0.21], ["Al", 1.54, -2.8, 0.21], ["Al", -3.21, -0.06, 0.21], ["Al", -1.64, -2.77, 0.21], ["Al", -0.05, 1.75, 2.72], ["Al", 1.5, -0.93, 2.72]]}}}, "notes": {"on all the methods": ["Charges from +1 to −3 were calculated, in a supercell of 64 atoms whose images lie 9.6 Å apart. There, at one mean-value k-point, away from Γ, VASP relaxed 35 defect structures with PBEsol, and then, with r²SCAN, the best at each charge that the defect held. A relaxation stops, often at its first step in the second functional, once it is predicted to gain under 4 meV more in the first or 8 meV in the second (16 after its first step), and that gain is counted. One that runs out of steps may have up to 50 meV left. The size correction (after Kumagai and Oba) uses a static permittivity of 7.8 to 9.2 by axis. Of the structures in PBEsol, 8 began from random distortions, at charges of +1 and 0. Where PBEsol left other forms near the best there, the lowest few were relaxed in r²SCAN too. Last, two in PBEsol began from the best structure of a nearby charge. That stage found no clearly lower state that is counted.", "Only the nearest neighbours are listed, so longer bonds may be left out.", "Every value leaves out spin–orbit coupling, which in r²SCAN hardly changes the host's gap. It is strong in the 5d shell of Hf, so any level or spin that involves that shell is less sure.", "The host was relaxed with its symmetry kept. On a coarser k-mesh that both codes took, VASP's gap with the supercell's PAW files differs from our DFT code's in HSE06 by −0.013 eV (−0.2%), and in DD-RSH-CAM by −0.056 eV (−0.9%). The conduction-band bottom is set by our DFT code's gap, so depths below it from VASP's cells would change by as much against VASP's own.", "DD-RSH-CAM's share of exact exchange comes from the electronic permittivity in r²SCAN, and wasn't made self-consistent. Fitted to the screening in the random-phase approximation on r²SCAN's bands, its inverse range is 1.43 Å⁻¹.", "The search can still miss a lower structure. In 91 settled defects of a random sample, twelve further random starting structures at each charge that they held lowered the least energy at some Fermi level by over 0.1 eV in 11, in r²SCAN's first supercell. The median of those falls was 0.4 eV (17% of the gap), and the largest 1.9 eV. Counting unstable charges too, 27 of 424 states fell by over 0.1 eV. This record's values include no such further random structures.", "To scale any error here, 0.1 eV is 1.8% of this crystal's gap in HSE06. The tests and other runs of ours that the methods' notes cite mostly used earlier builds of the programs."], "on r²SCAN": ["Aligned by the mean electrostatic potential, HSE06's valence-band top lies 0.65 eV below r²SCAN's, and its conduction-band bottom 0.04 eV above r²SCAN's, whose gap is 4.91 eV with the supercell's settings. Unless it is said below, a deep level stays put while those edges move, so its depth changes by that edge's shift.", "With r²SCAN, VASP also relaxed the states that are stable or nearly so in a larger supercell, of 156 atoms whose images lie 12.3 Å apart, and corrected them likewise. That changed their energies by −0.03 eV at +1, −0.02 eV at 0 with the electron trapped and −0.01 eV at 0 with the electron trapped in another way. The results include those changes, while the structures and the relaxation that follows a capture are the first cell's. Any other charge takes the change of the nearest one that was repeated without a trapped carrier. Counting from the valence-band top, the first cell alone gave (+1/0) at 4.52 eV. Not all of that is settled.", "It isn't known whether the defect can turn negative.", "At a charge of +1, it has 4 N at 2.01 to 2.04 Å, where Al had 4 N at 1.89 Å. At a charge of 0 the defect has the localised electron. 78% of its orbital is on one Hf. The Hf's 5 bonds to N, of 2.01 to 2.94 Å, change by between −0.15 and +0.15 Å.", "The following capture's numbers are only for information, and aren't settled, since the energy of one of its two charges isn't. At a charge of 0 the defect can capture a hole from the valence-band top, which frees 4.53 eV. The atoms then move, by 2.1 amu^½ Å in mass-weighted distance, and give 0.76 eV to phonons, so the emission peaks at 3.77 eV. Of that relaxation, 0.26 eV is the correction for the cell's size, mostly for the ions' polarisation beyond it. The motion and its forces are only those within the cell. By the forces that set off that motion, the phonons' mean energy is 80 meV, and so the Huang–Rhys factor is 9.5. That makes the band 0.58 eV wide at half its height in the cold, and 0.61 eV at 300 K. The two states' parabolas cross 4.7 eV up, which is the classical barrier to capture without light. Any error in HSE06's gap passes into these energies.", "Where Hf has a partly filled d or f shell, its levels are less sure, since r²SCAN misplaces such a shell.", "At a charge of 0 the electron settles deeply on Hf, whose empty levels r²SCAN may put far too low, so that charge's energy and levels aren't settled.", "These numbers aren't settled, and are only for information. With the Fermi level at the valence-band top, the formation energy came out at 2.89 eV at a charge of 0. A localised carrier's energy is from an orbital of the distorted cell without it, and moves with its band edge from r²SCAN to HSE06. Counted from the valence-band top, the runs put the level (+1/0) at 4.53 eV.", "With the Fermi level at the valence-band top, the formation energy is 21.14 eV at a charge of −3. By these runs that charge is never stable, and in a larger cell the defect may not keep it.", "N₂ is taken as no richer than at 1000 K and 1 bar, and all else is at 0 K. With the Fermi level less than 1.64 eV above the valence-band top its energy is below zero, so it would form until it had pushed the Fermi level back.", "HSE06 often makes so wide a gap too narrow, by a few tenths of an eV or, in the widest, by over 2 eV, so levels may lie further from one edge or both than is given, and one just inside the true gap may be missed. The edges' error also passes into the formation energies of charged states, and of those with a shallow or localised carrier.", "The chemical potentials rest on energies at 0 K in r²SCAN, by our DFT code, of the elements, the host and any competing phases, each relaxed within its symmetry and searched for lower magnetic states in small cells. Those phases were picked from lists of known and predicted crystals by earlier calculations and learned potentials' estimates, so one may have been missed. Unmeasured cells that seem to be only the host with a little of the guest weren't counted.", "The formation energy depends only on the difference between the two chemical potentials, and other pairs may give the same."], "on HSE06": ["Our DFT code then relaxed the perfect cell and six of the defect's structures in HSE06, on the same lattice. The perfect cell's atoms hardly moved. The valence-band top and the gap of 5.60 eV are HSE06's by our DFT code for the crystal's own cell, whose atoms were relaxed likewise, but on a k-mesh and with its symmetry kept. That hardly changed the gap.", "At each structure's end our DFT code searched for a lower electronic state, with the net spin free. The atoms were held in that search, so it can miss a state that is lower only once they have moved. For the states that count it found none more than 0.03 eV lower.", "With r²SCAN, VASP also relaxed the states that are stable or nearly so in a larger supercell, of 156 atoms whose images lie 12.3 Å apart, and corrected them likewise. That changed their energies by −0.03 eV at +1 and −0.02 eV at 0. HSE06 wasn't run in that cell, and its energies at those charges are given the same changes. Any other charge takes the change of the nearest one that was repeated without a trapped carrier. Where its own electron is spread and not trapped, that state takes the change of the one without it.", "As the Fermi level rises through the gap, the defect's charge goes from +1 to 0, then −1. (+1/0) lies 4.94 eV above the valence-band top and 0.66 eV below the conduction-band bottom. (0/−1) lies 5.56 eV above the valence-band top and 0.04 eV below the conduction-band bottom.", "Counting from the valence-band top, the study from r²SCAN's energies, in the same gap, has (+1/0) at 4.53 eV. That study's energy at a charge of 0 isn't plain r²SCAN's, whose self-interaction tends to spread a carrier. The trapped electron's energy is taken from its orbital, as calculated in the same structure without that carrier. Not all of that study's levels are settled.", "At a charge of +1, it has 4 N at 2.02 to 2.05 Å, where Al had 4 N at 1.89 Å. At a charge of 0, with one unpaired electron and 36% of the atoms' spin on one Hf, it has 4 N at 2.03 to 2.12 Å, where Al had 4 N at 1.89 Å. At a charge of −1, with two unpaired electrons and 45% of the atoms' spin on one Hf, it has 4 N at 2.11 to 2.29 Å, where Al had 4 N at 1.89 Å, and lies 0.4 Å off the site.", "The defect's own relaxation in HSE06 gained 0.00 eV at +1, 0.00 eV at 0, 0.01 eV at −1, 0.00 eV at −2 and 0.00 eV at −3. With self-interaction taken out, the study in r²SCAN traps an electron 1.07 eV from the conduction-band bottom, at a charge of 0. Methods can differ by half an eV or more on such a carrier, even on one structure.", "At a charge of 0 the defect can capture a hole from the valence-band top, which frees 4.94 eV. The atoms then move, by 2.0 amu^½ Å in mass-weighted distance, and give 0.98 eV to phonons, so the emission peaks at 3.96 eV. Of that relaxation, 0.26 eV is the correction for the cell's size, mostly for the ions' polarisation beyond it. The motion and its forces are only those within the cell. By the forces that set off that motion, the phonons' mean energy is 75 meV, and so the Huang–Rhys factor is 13. That makes the band 0.64 eV wide at half its height in the cold, and 0.67 eV at 300 K. The two states' parabolas cross 4.0 eV up, which is the classical barrier to capture without light. Any error in HSE06's gap passes into these energies. Stiff modes rule the phonons' mean energy, so the Huang–Rhys factor is a lower bound. This isn't the light of a transition within Hf's own d or f shells, which wasn't calculated. This hybrid's light, as it's calculated here, wasn't checked against measurement.", "Where Hf has a partly filled d or f shell, its levels are less sure, since its starting structures and spins come from semilocal functionals, and a hybrid too can misplace such a shell.", "No starting structure put a second electron into the first one's distortion, so a state with two may lie lower than any here, which would deepen its level or add one.", "The level (0/−1) lies so near the conduction-band bottom that the charge −1 may not be stable. HSE06 often makes so wide a gap too narrow, by a few tenths of an eV or, in the widest, by over 2 eV, so levels may lie further from one edge or both than is given, and one just inside the true gap may be missed."], "on DD-RSH-CAM": ["Our DFT code then relaxed the perfect cell and seven of the defect's structures in DD-RSH-CAM, on the same lattice. The perfect cell's atoms hardly moved. The valence-band top and the gap of 6.40 eV are DD-RSH-CAM's by our DFT code for the crystal's own cell, whose atoms were relaxed likewise, but on a k-mesh and with its symmetry kept. That hardly changed the gap. DD-RSH-CAM's share of exact exchange falls from 100% at short range to 24% at long range, which is the inverse of the crystal's electronic permittivity, and is half way between at 0.3 Å.", "At each structure's end our DFT code searched for a lower electronic state, with the net spin free. The atoms were held in that search, so it can miss a state that is lower only once they have moved. For the states that count it found none more than 0.03 eV lower.", "With r²SCAN, VASP also relaxed the states that are stable or nearly so in a larger supercell, of 156 atoms whose images lie 12.3 Å apart, and corrected them likewise. That changed their energies by −0.03 eV at +1 and −0.02 eV at 0. DD-RSH-CAM wasn't run in that cell, and its energies at those charges are given the same changes. Any other charge takes the change of the nearest one that was repeated without a trapped carrier. Where its own electron is spread and not trapped, that state takes the change of the one without it.", "As the Fermi level rises through the gap, the defect's charge goes from +1 to 0, then −1, then −2. (+1/0) lies 5.57 eV above the valence-band top and 0.83 eV below the conduction-band bottom. (0/−1) lies 6.21 eV above the valence-band top and 0.18 eV below the conduction-band bottom. (−1/−2) lies 6.30 eV above the valence-band top and 0.10 eV below the conduction-band bottom.", "Counting from the valence-band top, the study from r²SCAN's energies, in HSE06's gap of 5.6 eV, has (+1/0) at 4.53 eV. That puts (+1/0) 1.07 eV below HSE06's conduction-band bottom. That study's energy at a charge of 0 isn't plain r²SCAN's, whose self-interaction tends to spread a carrier. The trapped electron's energy is taken from its orbital, as calculated in the same structure without that carrier. Not all of that study's levels are settled.", "At a charge of +1, it has 4 N at 2.03 to 2.06 Å, where Al had 4 N at 1.89 Å. At a charge of 0, with one unpaired electron and 36% of the atoms' spin on one Hf, it has 4 N at 2.03 to 2.13 Å, where Al had 4 N at 1.89 Å. At a charge of −1, with two unpaired electrons and 46% of the atoms' spin on one Hf, it has 4 N at 2.11 to 2.30 Å, where Al had 4 N at 1.89 Å, and lies 0.4 Å off the site. At a charge of −2, with three unpaired electrons and 36% of the atoms' spin on one Hf, it has 4 N at 2.07 to 2.23 Å, where Al had 4 N at 1.89 Å, and lies 0.3 Å off the site.", "The defect's own relaxation in DD-RSH-CAM gained 0.01 eV at +1, 0.01 eV at 0, 0.02 eV at −1, 0.01 eV at −2 and 0.01 eV at −3. With self-interaction taken out, the study in r²SCAN traps an electron 1.07 eV from the conduction-band bottom, at a charge of 0. Methods can differ by half an eV or more on such a carrier, even on one structure.", "At a charge of 0 the defect can capture a hole from the valence-band top, which frees 5.57 eV. The atoms then move, by 2.0 amu^½ Å in mass-weighted distance, and give 1.03 eV to phonons, so the emission peaks at 4.54 eV. Of that relaxation, 0.26 eV is the correction for the cell's size, mostly for the ions' polarisation beyond it. The motion and its forces are only those within the cell. By the forces that set off that motion, the phonons' mean energy is 76 meV, and so the Huang–Rhys factor is 14. That makes the band 0.66 eV wide at half its height in the cold, and 0.69 eV at 300 K. The two states' parabolas cross 5.0 eV up, which is the classical barrier to capture without light. Any error in DD-RSH-CAM's gap passes into these energies. Stiff modes rule the phonons' mean energy, so the Huang–Rhys factor is a lower bound. This isn't the light of a transition within Hf's own d or f shells, which wasn't calculated. This hybrid's light, as it's calculated here, wasn't checked against measurement.", "Where Hf has a partly filled d or f shell, its levels are less sure, since its starting structures and spins come from semilocal functionals, and a hybrid too can misplace such a shell. That near the conduction-band bottom, and at so high a charge, (−1/−2) may not lie in the gap at all, given the error of the correction for the cell's size.", "No starting structure put a second electron into the first one's distortion, so a state with two may lie lower than any here, which would deepen its level or add one.", "The charge −1 is stable by only 0.04 eV, which is within this method's error, so it may not be stable at all."]}, "run_times": ["HSE06 single point, with a search for lower states, in our DFT code (64 atoms): 76 s on 8 vCPUs (AMD EPYC).", "HSE06 relaxation, with a search for lower states, in our DFT code (64 atoms): 37 s on 8 vCPUs (AMD EPYC).", "HSE06 band edges of the host in our DFT code, 2 runs (4 atoms): 5 to 7 s each on 16 vCPUs (AMD EPYC, Intel Xeon).", "HSE06 relaxation of the host's own cell in our DFT code (4 atoms): 16 s on 8 vCPUs (Intel Xeon).", "HSE06 relaxation, with a search for lower states, in our DFT code, 6 runs (64 atoms): 11 to 18 s each on one H200.", "DD-RSH-CAM single point, with a search for lower states, in our DFT code (64 atoms): 127 s on 8 vCPUs (AMD EPYC).", "DD-RSH-CAM relaxation, with a search for lower states, in our DFT code (64 atoms): 60 s on 8 vCPUs (AMD EPYC).", "DD-RSH-CAM band edges of the host in our DFT code (4 atoms): 6 s on 16 vCPUs (AMD EPYC).", "DD-RSH-CAM relaxation of the host's own cell in our DFT code (4 atoms): 20 s on 8 vCPUs (Intel Xeon).", "DD-RSH-CAM relaxation, with a search for lower states, in our DFT code, 7 runs (64 atoms): 24 to 45 s each on one H200.", "HSE06 single point, with a search for lower states, in our DFT code (64 atoms): 11 s on one H200.", "DD-RSH-CAM single point, with a search for lower states, in our DFT code (64 atoms): 19 s on one H200.", "HSE06 single point of a reference in our DFT code, 2 runs (1 to 2 atoms): 12 to 78 s each on 8 vCPUs (AMD EPYC).", "r²SCAN single point, with a search for lower states, in our DFT code, 3 runs (64 atoms): 31 to 41 s each on 8 vCPUs (AMD EPYC).", "r²SCAN single point of a reference in our DFT code, 2 runs (1 to 2 atoms): 3 to 11 s each on 8 vCPUs (AMD EPYC)."]}